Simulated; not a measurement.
{"series": "desorption of a group V dimer, as the strain changes (reaction: 2 As (top layer) → As₂(g) + a dimer vacancy; crystal: GaAs; face: (001)-β2(2×4); cover of the other sites: none; at the two atoms of one dimer (bare As and bare As))", "what_changes": "the strain", "about": "These values are gathered from the members' own records, and the series may have further members that aren't given here. A pair of members is compared in the methods that have both. The methods disagree on it if two put it in opposite orders, each by more than any stated margin, and it's otherwise too close to tell if one is within that margin. Signs are counted likewise. A percentage is null where the mean size is within the margin. Agreement between methods doesn't show that they're right.", "quantities": [{"quantity": "the reaction energy, in eV", "methods_and_checks": ["Plane-wave PAW DFT on slabs in the DFT code, with no zero-point terms. A learned potential proposed the structures, r²SCAN+rVV10 converged them, and any other method is a single point on those. This sort of step hasn't been checked against measurements. Where 17 of our saddles' energies from the gas were set against experiments, mostly for small molecules on silicon and metals, r²SCAN+rVV10 was off by 0.38 eV on average (70% of their mean size), and too low in 16. On the same structures the error was 0.30 eV (55%) in rev-vdW-DF2, 0.28 eV (51%) in RPBE. RPBE has no dispersion term, so can put a state that dispersion binds, as it does a large adsorbed molecule, far too high. The methods' agreement is therefore also counted without it."], "members": [{"member": "strained by −3.0% in its plane", "note": "Its own record lists a doubt.", "r²SCAN+rVV10": 3.52, "HSE06-D3(BJ)": 3.92, "rev-vdW-DF2": 3.0, "RPBE": 2.38, "ωB97M-V": 3.47}, {"member": "none", "note": "Its own record lists a doubt.", "r²SCAN+rVV10": 3.56, "HSE06-D3(BJ)": 3.94, "rev-vdW-DF2": 3.03, "RPBE": 2.42, "ωB97M-V": 3.5}, {"member": "strained by +3.0% in its plane", "note": "Its own record lists a doubt.", "r²SCAN+rVV10": 3.56, "HSE06-D3(BJ)": 3.92, "rev-vdW-DF2": 3.02, "RPBE": 2.42, "ωB97M-V": 3.51}], "agreement": {"margin": 0.03, "all methods but RPBE": {"on_each_member's_sign": {"agree": 3, "disagree": 0}, "on_each_pair's_order": {"agree": 0, "disagree": 0, "too_close_to_tell": 3}}, "all methods": {"on_each_member's_sign": {"agree": 3, "disagree": 0}, "on_each_pair's_order": {"agree": 0, "disagree": 0, "too_close_to_tell": 3}}, "HSE06-D3(BJ) against r²SCAN+rVV10": {"on_each_member's_sign": {"agree": 3, "disagree": 0}, "on_each_pair's_order": {"agree": 0, "disagree": 0, "too_close_to_tell": 3}, "mean_difference": 0.38, "mean_absolute_difference_as_percent_of_the_mean_size": 10.7, "mean_absolute_difference_in_changes_between_members_as_percent_of_their_mean_size": null}, "rev-vdW-DF2 against r²SCAN+rVV10": {"on_each_member's_sign": {"agree": 3, "disagree": 0}, "on_each_pair's_order": {"agree": 0, "disagree": 0, "too_close_to_tell": 3}, "mean_difference": -0.53, "mean_absolute_difference_as_percent_of_the_mean_size": 14.9, "mean_absolute_difference_in_changes_between_members_as_percent_of_their_mean_size": null}, "ωB97M-V against r²SCAN+rVV10": {"on_each_member's_sign": {"agree": 3, "disagree": 0}, "on_each_pair's_order": {"agree": 1, "disagree": 0, "too_close_to_tell": 2}, "mean_difference": -0.0533, "mean_absolute_difference_as_percent_of_the_mean_size": 1.5, "mean_absolute_difference_in_changes_between_members_as_percent_of_their_mean_size": null}, "RPBE against r²SCAN+rVV10": {"on_each_member's_sign": {"agree": 3, "disagree": 0}, "on_each_pair's_order": {"agree": 2, "disagree": 0, "too_close_to_tell": 1}, "mean_difference": -1.14, "mean_absolute_difference_as_percent_of_the_mean_size": 32.1, "mean_absolute_difference_in_changes_between_members_as_percent_of_their_mean_size": null}}}]}